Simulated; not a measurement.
{"formula": "Ba6Al4(B6O13)(B6O14)(BO3)2", "space_group": "P-1", "property": "relaxed structure and ground state", "method": {"name": "revPBE", "program": "dft", "in_general": "The crystal is relaxed with density functional theory in a plane-wave PAW code, using revPBE, a GGA functional, with spin. DFT starts from a learned potential's guess (PET-MAD or PET-OMat) where that lies near the starting structure, and from the starting structure too where the guess goes far. A few collinear magnetic orders are tried wherever a moment survives, and the relaxation keeps the starting symmetry unless such an order lowers it. All this is at 0 K, for perfectly ordered crystals, without zero-point energy, spin–orbit coupling, a Hubbard U or long-range dispersion forces."}, "values": {"volume_Å3_per_atom": 13.37, "density_g_per_cm3": 3.51, "formation_energy_eV_per_atom": -2.617, "band_gap_eV": 4.63, "least_direct_gap_eV": 4.63, "magnetic_order": "none"}, "structure": {"cell": {"a": 7.165, "b": 14.281, "c": 14.99, "alpha": 87.11, "beta": 88.86, "gamma": 84.38}, "sites": [["Ba", "2i", 0.0468, 0.1397, 0.2441], ["Ba", "2i", 0.0562, 0.6346, 0.2429], ["Ba", "2i", 0.2067, 0.9002, 0.4543], ["Ba", "2i", 0.2124, 0.4058, 0.4524], ["Ba", "2i", 0.4234, 0.8836, 0.1761], ["Ba", "2i", 0.4311, 0.3895, 0.1723], ["Al", "2i", 0.0536, 0.5908, 0.9659], ["Al", "2i", 0.0636, 0.1816, 0.958], ["Al", "2i", 0.2842, 0.6408, 0.6272], ["Al", "2i", 0.2904, 0.1383, 0.6284], ["B", "2i", 0.0004, 0.6089, 0.7697], ["B", "2i", 0.0115, 0.1162, 0.7748], ["B", "2i", 0.1637, 0.666, 0.4451], ["B", "2i", 0.1656, 0.1631, 0.4471], ["B", "2i", 0.2278, 0.3694, 0.9337], ["B", "2i", 0.255, 0.8608, 0.9256], ["B", "2i", 0.4132, 0.4458, 0.6502], ["B", "2i", 0.419, 0.1202, 0.0349], ["B", "2i", 0.4281, 0.6219, 0.0359], ["B", "2i", 0.4274, 0.944, 0.6518], ["B", "2i", 0.4372, 0.7209, 0.3392], ["B", "2i", 0.434, 0.2242, 0.3392], ["B", "2i", 0.4709, 0.374, 0.8039], ["B", "2i", 0.4991, 0.1272, 0.1983], ["O", "2i", 0.039, 0.3693, 0.1412], ["O", "2i", 0.0426, 0.8426, 0.143], ["O", "2i", 0.0727, 0.8548, 0.9485], ["O", "2i", 0.0719, 0.5911, 0.4252], ["O", "2i", 0.0811, 0.0879, 0.4208], ["O", "2i", 0.0811, 0.3044, 0.9658], ["O", "2i", 0.0967, 0.9465, 0.259], ["O", "2i", 0.1108, 0.448, 0.2717], ["O", "2i", 0.1123, 0.4602, 0.9501], ["O", "2i", 0.1433, 0.6544, 0.7252], ["O", "2i", 0.1675, 0.1497, 0.7313], ["O", "2i", 0.1625, 0.1879, 0.5361], ["O", "2i", 0.1774, 0.6968, 0.5313], ["O", "2i", 0.2362, 0.7219, 0.3739], ["O", "2i", 0.2415, 0.2249, 0.3824], ["O", "2i", 0.2912, 0.6217, 0.9739], ["O", "2i", 0.2949, 0.1219, 0.9671], ["O", "2i", 0.2876, 0.354, 0.8417], ["O", "2i", 0.3089, 0.8581, 0.8368], ["O", "2i", 0.3471, 0.5215, 0.5958], ["O", "2i", 0.3577, 0.0193, 0.5984], ["O", "2i", 0.3735, 0.105, 0.124], ["O", "2i", 0.3965, 0.599, 0.1261], ["O", "2i", 0.392, 0.8704, 0.9902], ["O", "2i", 0.3949, 0.3572, 0.994], ["O", "2i", 0.4091, 0.209, 0.2414], ["O", "2i", 0.4301, 0.7063, 0.2415], ["O", "2i", 0.4375, 0.8547, 0.6189], ["O", "2i", 0.4418, 0.3577, 0.6143], ["O", "2i", 0.4491, 0.4584, 0.7392], ["O", "2i", 0.4858, 0.9571, 0.7383], ["O", "2i", 0.4963, 0.8138, 0.3549], ["O", "2i", 0.4997, 0.684, 0.6505]], "relaxed_in": "revPBE", "starting_structure": "a measured one from the Crystallography Open Database", "before_relaxation": {"space_group": "P-1", "cell": {"a": 7.007, "b": 13.88, "c": 14.702, "alpha": 86.48, "beta": 88.99, "gamma": 83.46}, "sites": [["Ba", "2i", 0.0414, 0.1458, 0.2423], ["Ba", "2i", 0.0496, 0.6409, 0.242], ["Ba", "2i", 0.2122, 0.9055, 0.4539], ["Ba", "2i", 0.2159, 0.408, 0.4531], ["Ba", "2i", 0.428, 0.8879, 0.175], ["Ba", "2i", 0.4365, 0.3904, 0.172], ["Al", "2i", 0.0504, 0.5927, 0.965], ["Al", "2i", 0.0606, 0.1786, 0.9574], ["Al", "2i", 0.2824, 0.6418, 0.6267], ["Al", "2i", 0.2862, 0.1408, 0.6279], ["B", "2i", 0.0008, 0.6096, 0.7693], ["B", "2i", 0.009, 0.1146, 0.7731], ["B", "2i", 0.1579, 0.671, 0.4459], ["B", "2i", 0.1603, 0.1692, 0.4467], ["B", "2i", 0.2328, 0.3674, 0.932], ["B", "2i", 0.2532, 0.8631, 0.9257], ["B", "2i", 0.4165, 0.4451, 0.6478], ["B", "2i", 0.4184, 0.1189, 0.0344], ["B", "2i", 0.4239, 0.6253, 0.0346], ["B", "2i", 0.4251, 0.9444, 0.6487], ["B", "2i", 0.4297, 0.7249, 0.3384], ["B", "2i", 0.431, 0.2268, 0.3397], ["B", "2i", 0.4791, 0.3731, 0.8033], ["B", "2i", 0.4978, 0.1275, 0.1992], ["O", "2i", 0.0455, 0.3628, 0.1416], ["O", "2i", 0.0495, 0.8474, 0.1429], ["O", "2i", 0.0704, 0.8541, 0.9475], ["O", "2i", 0.0718, 0.5944, 0.4251], ["O", "2i", 0.0781, 0.0927, 0.4229], ["O", "2i", 0.0804, 0.3062, 0.963], ["O", "2i", 0.0959, 0.9496, 0.2626], ["O", "2i", 0.1057, 0.45, 0.2699], ["O", "2i", 0.1167, 0.4602, 0.9514], ["O", "2i", 0.1481, 0.6542, 0.7271], ["O", "2i", 0.1618, 0.1524, 0.731], ["O", "2i", 0.1637, 0.197, 0.5353], ["O", "2i", 0.1713, 0.7014, 0.5326], ["O", "2i", 0.2299, 0.7291, 0.3744], ["O", "2i", 0.2335, 0.2306, 0.3796], ["O", "2i", 0.2888, 0.6241, 0.9712], ["O", "2i", 0.2939, 0.117, 0.9666], ["O", "2i", 0.2939, 0.3541, 0.84], ["O", "2i", 0.3095, 0.8564, 0.8363], ["O", "2i", 0.3438, 0.5227, 0.5926], ["O", "2i", 0.3489, 0.0215, 0.5949], ["O", "2i", 0.373, 0.1035, 0.1245], ["O", "2i", 0.3898, 0.5997, 0.1251], ["O", "2i", 0.3916, 0.869, 0.9908], ["O", "2i", 0.3989, 0.3515, 0.9935], ["O", "2i", 0.407, 0.2103, 0.2415], ["O", "2i", 0.4196, 0.7079, 0.2417], ["O", "2i", 0.4431, 0.8547, 0.616], ["O", "2i", 0.448, 0.356, 0.6131], ["O", "2i", 0.4587, 0.4586, 0.7366], ["O", "2i", 0.4843, 0.9577, 0.7363], ["O", "2i", 0.4966, 0.8169, 0.3523], ["O", "2i", 0.4998, 0.6813, 0.6508]]}}, "measured": ["The calculation began from the structure of COD 1560698 (Chen et al., Journal of Solid State Chemistry, 2016, doi:10.1016/j.jssc.2016.10.014)."], "notes_on_the_results": {"notes": ["Relaxed Ba₆Al₄(B₆O₁₃)(B₆O₁₄)(BO₃)₂: space group P-1, 114 atoms in the primitive cell, 13.37 Å³ per atom, 3.51 g/cm³", "Neighbours: Ba1 has 10 O at 2.72 to 3.55 Å [1 more O at 3.99 Å]. Ba2 has 9 O at 2.67 to 3.37 Å [1 more O at 3.54 Å]. Ba3 has 10 O (9 at 2.76 to 3.10 and 1 at 3.49 Å) [1 more O at 4.04 Å]. Ba4 has 10 O at 2.71 to 3.47 Å [1 more O at 3.90 Å]. Ba5 has 9 O at 2.66 to 3.25 Å [1 more O at 3.82 Å]. Ba6 has 9 O (8 at 2.75 to 3.02 and 1 at 3.43 Å) [1 more O at 3.84 Å]. Al1 has 5 O at 1.79 to 2.01 Å. Al2, Al3 and Al4 have 4 O at 1.76 to 1.80 Å [AlO₄ tetrahedron, angles 104 to 116°]. B1, B2, B3, B4, B6, B7, B8, B9 and B10 have 3 O at 1.35 to 1.42 Å. B5, B11, B12, B13 and B14 have 4 O at 1.45 to 1.52 Å. O1, O20 and O21 have 1 B at 1.37 to 1.40 Å, 1 Al at 1.79 to 1.80 Å (B–O–Al 127 to 136°) and 2 Ba (1 at 2.90 to 3.09 and 1 at 3.47 to 3.55 Å). O2, O10, O11, O12 and O13 have 1 B at 1.39 to 1.42 Å, 1 Al at 1.76 to 1.77 Å (B–O–Al 131 to 139°) and 2 Ba at 2.90 to 3.43 Å. O3, O16 and O17 have 1 B at 1.35 to 1.37 Å, 1 Al at 1.78 to 1.81 Å (B–O–Al 129 to 140°) and 1 Ba at 2.92 to 3.02 Å. O4, O5, O7 and O8 have 1 B at 1.36 to 1.37 Å and 3 Ba at 2.67 to 3.07 Å. O6 has 1 B at 1.52 Å, 2 Al at 1.78 and 2.01 Å and 1 Ba at 3.35 Å. O9 has 1 B at 1.50 Å and 2 Al at 1.88 and 1.90 Å. O14, O15, O23 and O26 have 2 B at 1.39 to 1.52 Å (120 to 132° apart) and 2 Ba at 2.75 to 3.02 Å. O18, O19, O24, O25, O28, O29, O30 and O31 have 2 B at 1.38 to 1.51 Å (117 to 125° apart) and 1 Ba at 2.76 to 3.01 Å. O22 and O27 have 2 B at 1.38 to 1.51 Å (123 to 125° apart) and 2 Ba at 2.66 to 3.21 Å. O32 and O33 have 1 B at 1.45 to 1.46 Å, 1 Al at 1.76 to 1.77 Å (B–O–Al 136 to 137°) and 2 Ba at 2.76 to 2.85 Å. The shortest Al–Al distance is 2.91 Å, Ba–B 3.19 Å and Ba–Al 3.59 Å.", "Formation energy: −2.617 eV per atom, from bcc Ba (space group Im-3m), fcc Al (space group Fm-3m), α-rhombohedral B (space group R-3m) and O₂ molecules.", "Magnetism: no moments survive from a start with parallel spins.", "Band gap (revPBE): 4.63 eV, direct, at Γ."]}, "run_times": {"this_calculation": ["The learned potential PET-MAD, first guess at the structure, which DFT may not use (114 atoms): 1.8 min on 4 vCPUs (AMD EPYC).", "revPBE single point, 2 runs (114 atoms): 43 s (8 k-points, spin-polarised) and 52 s (36 k-points) on 16 vCPUs (AMD EPYC).", "revPBE relaxation (114 atoms, 8 k-points, 10 steps): 86 s on 16 vCPUs (AMD EPYC).", "revPBE single point with band energies, 2 runs (114 atoms, 8 k-points): 29 s (bands at 7 k-points) and 80 s (bands at 34 k-points) on 16 vCPUs (AMD EPYC).", "Together these used 84 vCPU-minutes."]}}